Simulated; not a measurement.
{"formula": "AuGa2Se4", "space_group": "P-42m", "property": "Bader charges", "method": {"name": "r²SCAN+rVV10, with Bader's analysis of the density", "program": "our DFT code", "known_error": "In our tests on over 100 crystals, our DFT code's and VASP's mean charges of an element differed by 0.01 e in the median, and by about 0.3 e at most, in perchlorates, where our DFT code's match a calculation with all the electrons."}, "notes": ["A Bader charge is not an oxidation state: in a salt it's usually smaller, and in an alloy it also counts how the atoms share the space.", "Our own script averages the atoms' charges, and gives any maximum of the density on a bond between two like atoms of a non-metal or metalloid to those atoms.", "Electrons between the atoms, as in an electride, count as an atom's unless the density has a maximum there.", "The values leave out spin–orbit coupling."], "structure": {"cell": {"a": 5.304, "c": 6.096}, "sites": [["Au", "1a", 0, 0, 0], ["Ga", "2f", 0.5, 0, 0.5], ["Se", "4n", 0.2735, 0.2735, 0.252]], "relaxed_in": "r²SCAN+rVV10", "starting_structure": "a calculated one from the Alexandria database"}, "values": {"mean_charges_e": {"Au": 0.06, "Ga": 1.05, "Se": -0.54}, "mean_basin_volumes_Å3": {"Au": 25.9, "Ga": 14.4, "Se": 29.2}}, "ground_state": {"method": "r²SCAN+rVV10", "program": "our DFT code", "energy_above_hull_meV_per_atom": 96, "magnetic_order": "none"}, "run_times": {"this_property": ["Our DFT code, r²SCAN+rVV10 single point with Bader charges (7 atoms, 490 k-points): 27 s on 4 vCPUs (AMD EPYC)."]}}